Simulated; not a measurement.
{"formula": "CsCoNpSe3", "space_group": "Cmcm", "property": "a calculation that gave no result", "of": {"calculation": "harmonic phonons", "settings": {"functional": "r2SCAN", "listed": true}}, "method": {"name": "harmonic phonons, for the crystal as relaxed in r²SCAN+rVV10", "program": "dft"}, "notes": ["The remaining notes are on the crystal's structure and ground state.", "A partly filled 5f shell has several states in r²SCAN, and a calculation can end in one that is up to 0.1 eV per atom above the lowest, with another gap and another ranking of the magnetic orders.", "The ground state's moments on neptunium are the spins alone, without the orbital moments that spin–orbit coupling brings. The real moments on neptunium, and their order, may be quite different, or they may vanish.", "r²SCAN puts the filled 5f levels of neptunium too high and the empty ones too low, so the real gap may be much wider than r²SCAN's.", "r²SCAN+rVV10 can choose the wrong magnetic order, or give one to a crystal that really has none."], "caution": "The crystal's structure or ground state is in some doubt; see the notes after the results.", "structure": {"cell": {"a": 4.096, "b": 15.846, "c": 10.756}, "sites": [["Cs", "4c", 0, 0.2629, 0.25], ["Co", "4c", 0, 0.5395, 0.25], ["Np", "4a", 0, 0, 0], ["Se", "4c", 0, 0.947, 0.25], ["Se", "8f", 0, 0.3802, 0.5604]], "relaxed_in": "r²SCAN+rVV10", "starting_structure": "a calculated one from the Open Quantum Materials Database"}, "ground_state": {"method": "r²SCAN+rVV10", "program": "dft", "energy_above_hull_meV_per_atom": 0, "magnetic_order": "antiferromagnetic"}, "notes_on_the_results": {"notes": ["It was stopped before it finished.", "The remaining notes are on the crystal's structure and ground state.", "In its magnetic order, a distortion strains the crystal by up to 0.5% and shifts atoms by up to 0.02 Å, which is averaged out in the structure that is given.", "The ground state's band edges weren't searched for again with spin–orbit coupling, so its gap with that may be too wide."]}, "run_times": {"this_calculation": ["r²SCAN+rVV10 single point, 18 runs (24 atoms, 80 k-points, spin-polarised): 14 to 52 min each on 32 vCPUs, summing to 9.0 h.", "r²SCAN+rVV10 single point, 111 runs (spin-polarised): from 27 min (24 atoms, 80 k-points) to 4.6 h (48 atoms, 40 k-points) on 16 vCPUs, summing to 213 h.", "r²SCAN+rVV10 single point, with its SCF unconverged, 10 runs (spin-polarised): from 30 min (24 atoms, 80 k-points) to 3.8 h (48 atoms, 40 k-points) on 16 vCPUs, summing to 25 h.", "PBEsol+U single point (24 atoms, 18 k-points, spin-polarised): 8.4 min on 16 vCPUs (Intel Xeon).", "Together these used 4095 vCPU-hours."]}}